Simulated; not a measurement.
{"formula": "Zn2SnGeAs4", "space_group": "I-4", "property": "elastic stiffness", "method": {"name": "r²SCAN, from the stresses under strains of about 1% with the atoms relaxed, at 0 K", "program": "dft", "known_error": "In our tests of r²SCAN on semiconductors and insulators without moments, the bulk modulus was typically 6% from the measured one (167 crystals), and the shear modulus 4%, mostly too high (57)."}, "notes": ["The constants are the independent ones, in Voigt's notation, with x along a and y in the plane of a and b.", "The first three moduli are a polycrystal's, as Hill's means of Reuss's and Voigt's bounds, and they give the sound speeds and the Debye temperature. The hydrostatic bulk modulus is a single crystal's, in the limit of zero pressure. The minimum conductivity is Cahill's estimate of what vibrations alone would carry in the same solid fully disordered, at high temperature, and isn't the crystal's.", "An elastically stable crystal can still have unstable vibrations.", "The values leave out spin–orbit coupling."], "caution": "The crystal's structure or ground state is in some doubt; see the notes after the results.", "values": {"bulk_modulus_GPa": 65.8, "shear_modulus_GPa": 39.2, "young_modulus_GPa": 98.1, "poisson_ratio": 0.25, "elastically_stable": true, "elastic_constants_GPa": {"C11": 101, "C12": 47.8, "C13": 48.2, "C33": 102, "C44": 51.1, "C66": 50.3, "C16": -0.4}, "density_g_per_cm3": 5.4, "hydrostatic_bulk_modulus_GPa": 65.8, "bulk_modulus_bounds_GPa": [65.8, 65.8], "shear_modulus_bounds_GPa": [37.2, 41.1], "universal_anisotropy_index": 0.52, "bulk_over_shear_modulus": 1.68, "young_moduli_along_x_y_z_GPa": [70.1, 70.1, 70.6], "linear_compressibilities_along_x_y_z_per_TPa": [5.11, 5.11, 4.99], "longitudinal_sound_speed_km_per_s": 4.67, "transverse_sound_speed_km_per_s": 2.69, "mean_sound_speed_km_per_s": 2.99, "debye_temperature_K": 309, "minimum_lattice_thermal_conductivity_W_per_m_K": 0.67}, "structure": {"cell": {"a": 5.767, "c": 11.492}, "sites": [["Zn", "2a", 0, 0, 0], ["Zn", "2c", 0, 0.5, 0.25], ["Sn", "2b", 0, 0, 0.5], ["Ge", "2d", 0, 0.5, 0.75], ["As", "8g", 0.236, 0.2392, 0.8698]], "relaxed_in": "r²SCAN", "starting_structure": "a calculated one from the Open Quantum Materials Database"}, "ground_state": {"method": "r²SCAN", "program": "dft", "energy_above_hull_meV_per_atom": 6, "magnetic_order": "none"}, "notes_on_the_results": {"notes": ["The remaining notes are on the crystal's structure and ground state.", "In r²SCAN, a gap as narrow as this crystal's is often half the real one, or less."]}, "run_times": {"this_property": ["r²SCAN relaxation in a fixed cell for the elastic constants, 4 runs (8 atoms, 12×12×12 k-mesh): from 93 s (3 steps) to 11 min (6 steps) on 16 vCPUs (AMD EPYC), summing to 19 min."]}}